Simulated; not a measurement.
{"formula": "PtCu3Au4", "space_group": "C2/m", "property": "optical response and colour of a metal", "method": {"name": "r²SCAN", "program": "dft", "known_error": "In our tests on 21 metals, its reflectance near 633 nm missed the measured one by 4 percentage points in the median, but by 19 to 28 in copper, TiN and AuAl₂, and in an earlier test by 38 in VN."}, "notes": ["The spectrum is that of independent particles, without local fields or spin–orbit coupling. The free electrons' damping isn't calculated, but taken as 0.1 eV. The transitions between bands are smeared by 0.1 eV, and their lifetimes, which would smooth peaks and dips, are left out.", "A reflectance is a flat surface's at normal incidence, and the colour is that of its mirror reflection in daylight. They and ε are means over polarisations. The film is free-standing and has that mean ε, and the sunlight is AM1.5G. The sphere is far smaller than the wavelength, and a value for a range is a mean over photon energy.", "r²SCAN puts the filled d bands of Cu and Au too high, so any transitions from them begin too low, in a true metal by some tenths of an eV.", "The lowest plasmon is taken as the first energy at which ε₁ rises through zero with an ε₂ under 2, or under 5 if that zero is sharp."], "structure": {"cell": {"a": 18.276, "b": 2.865, "c": 4.813, "beta": 105.01}, "sites": [["Pt", "2a", 0, 0, 0], ["Cu", "2d", 0, 0.5, 0.5], ["Cu", "4i", 0.2503, 0, 0.2521], ["Au", "4i", 0.1284, 0, 0.4725], ["Au", "4i", 0.3691, 0, 0.0277]], "relaxed_in": "r²SCAN", "starting_structure": "a calculated one from the Alexandria database"}, "values": {"unscreened_plasma_energy_of_free_electrons_eV": 6.52, "least_unscreened_plasma_energy_over_polarisations_eV": 5.93, "polarisation_of_plasmon_and_onset": "in the direction in which the crystal conducts best", "lowest_plasmon_eV": null, "interband_onset_eV": null, "reflectance_percent": {"450 nm": 58, "550 nm": 64, "633 nm": 66, "650 nm": 66}, "permittivity_at_633_nm": {"ε1": -10, "ε2": 15}, "interband_ε2": {"0.5 eV": 82, "0.75 eV": 45, "1 eV": 28, "1.25 eV": 19, "1.5 eV": 17, "2 eV": 14, "3 eV": 8.0, "5 eV": 5.0}, "plasmonic_quality_−ε1/ε2_at_633_nm": 0.67, "colour_CIELAB": {"L*": 84, "a*": 0, "b*": 5, "C*": 5}, "sunlight_absorbed_by_an_opaque_piece_percent": 29, "daylight_through_a_10_nm_film_percent": 29, "width_of_hyperbolic_range_eV": 0.0, "absorption_of_a_small_sphere_in_water_um2_per_um3": {"400 to 700 nm": 22, "700 to 1350 nm": 4.0}, "mean_interband_ε2_from_800_to_2500_nm": 34}, "ground_state": {"method": "r²SCAN", "program": "dft", "energy_above_hull_meV_per_atom": 98, "magnetic_order": "none"}, "notes_on_the_results": {"notes": ["The free electrons' plasma energy is 6.52 eV (6.8 at 14° from c, 6.8 along b and 5.9 at 29° from a). The plasmon is given for light polarised in the direction in which the crystal conducts best. That polarisation's ε₁ first rises through zero at 5.12 eV, but with an ε₂ of 5.0 that is too damped to count as a plasmon. With such a loss a zero counts only if its width is under a fifth of its energy, and this one's width is more than that energy. That polarisation has no plasmon up to 24 eV.", "For light polarised in the direction in which the crystal conducts best, the ε₂ of the transitions between bands is already over 1 at 0.3 eV, the lowest energy that is looked at, so no onset is given.", "At 633 nm, depending on the polarisation, the reflectance runs from 64 to 68%, a contrast of 4 points.", "The absorption of a small sphere of it in water has no strong, clear peak between 0.5 and 5 eV, but rises to 74 μm² per μm³ by 5 eV. The sphere's plasmon needs ε₁ near −3.5 and a small ε₂.", "From 4.64 eV to 5.41 eV, ε₁ is negative for one polarisation and positive for another. But to count as hyperbolic it has to be larger in size than ε₂ in both, and no such range is 0.05 eV wide. Within that stretch it comes nearest at 5.27 eV, where ε is −0.18 + 4.8i along b and 0.19 + 4.9i at 19° from a."]}, "run_times": {"this_property": ["r²SCAN single point with independent-particle optics (8 atoms, 512 k-points, 122 bands, k·p interpolation between the k-points): 4.9 min on 4 vCPUs (Intel Xeon)."]}}